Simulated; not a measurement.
{"formula": "Sc2TiPtN", "space_group": "P4/mmm", "property": "optical response and colour of a metal", "method": {"name": "r²SCAN", "program": "dft", "known_error": "In our tests on 21 metals, its reflectance near 633 nm missed the measured one by 4 percentage points in the median, but by 19 to 28 in copper, TiN and AuAl₂, and in an earlier test by 38 in VN."}, "notes": ["The spectrum is that of independent particles, without local fields or spin–orbit coupling. The free electrons' damping isn't calculated, but taken as 0.1 eV. The transitions between bands are smeared by 0.1 eV, and their lifetimes, which would smooth peaks and dips, are left out.", "A reflectance is a flat surface's at normal incidence, and the colour is that of its mirror reflection in daylight. They and ε are means over polarisations. The film is free-standing and has that mean ε, and the sunlight is AM1.5G. The sphere is far smaller than the wavelength, and a value for a range is a mean over photon energy. The dip is the lowest clear local minimum from 390 to 750 nm, and its place is only rough.", "These are the figures of the magnetic order that is given, and can change much with that order. The plasma energy and colour can be far off if the moments are false.", "The lowest plasmon is taken as the first energy at which ε₁ rises through zero with an ε₂ under 2, or under 5 if that zero is sharp. The strongest peak of energy loss can lie far higher. Over 8 eV ε₁ often grazes zero, so the plasmon can be many eV wide, and another zero could have counted. Its energy hasn't been tested against measurement."], "caution": "The crystal's structure or ground state is in some doubt; see the notes after the results.", "structure": {"cell": {"a": 4.389, "c": 4.012}, "sites": [["Sc", "2e", 0, 0.5, 0.5], ["Ti", "1a", 0, 0, 0], ["Pt", "1c", 0.5, 0.5, 0], ["N", "1b", 0, 0, 0.5]], "relaxed_in": "r²SCAN", "starting_structure": "a calculated one from the Alexandria database"}, "values": {"unscreened_plasma_energy_of_free_electrons_eV": 3.5, "least_unscreened_plasma_energy_over_polarisations_eV": 1.89, "polarisation_of_plasmon_and_onset": "along c", "lowest_plasmon_eV": 12.87, "interband_onset_eV": null, "reflectance_percent": {"450 nm": 41, "550 nm": 47, "633 nm": 43, "650 nm": 42}, "permittivity_at_633_nm": {"ε1": 6.6, "ε2": 14}, "dip_in_reflectance": {"wavelength_nm": 500, "reflectance_percent": 39}, "interband_ε2": {"0.5 eV": 67, "0.75 eV": 33, "1 eV": 18, "1.25 eV": 14, "1.5 eV": 13, "2 eV": 15, "3 eV": 13, "5 eV": 7.8}, "colour_CIELAB": {"L*": 73, "a*": 0, "b*": 4, "C*": 4}, "sunlight_absorbed_by_an_opaque_piece_percent": 50, "daylight_through_a_10_nm_film_percent": 31, "width_of_hyperbolic_range_eV": 0.0, "absorption_of_a_small_sphere_in_water_um2_per_um3": {"400 to 700 nm": 15, "700 to 1350 nm": 8.1}, "mean_interband_ε2_from_800_to_2500_nm": 26}, "ground_state": {"method": "r²SCAN", "program": "dft", "energy_above_hull_meV_per_atom": 105, "magnetic_order": "antiferromagnetic"}, "notes_on_the_results": {"notes": ["The free electrons' plasma energy is 3.50 eV (2.3 across c and 5.1 along c). The plasmon is given for light polarised along c, where the crystal conducts best. That polarisation's ε₁ first rises through zero at 1.71 eV, but with an ε₂ of 10 that is too damped to count as a plasmon. The lowest zero that is sharp, or has little loss, is the plasmon at 12.87 eV.", "Up to 8 eV, the mean ε₂ of the transitions between bands has local peaks of 67 at 0.5 eV, 17 at 2.1 eV and 11 at 4.5 eV. For light polarised along c, the ε₂ of the transitions between bands is already over 1 at 0.3 eV, the lowest energy that is looked at, so no onset is given. A clear window, in which it stays under 1 just above the plasmon, is looked for only where the plasmon lies under 5 eV.", "At 633 nm, depending on the polarisation, it reflects 45% across c and 39% along c, a contrast of 7 points by the unrounded values.", "The absorption of a small sphere of it in water has no strong, clear peak between 0.5 and 5 eV, but rises to 57 μm² per μm³ by 5 eV. The sphere's plasmon needs ε₁ near −3.5 and a small ε₂.", "From 4.48 eV to 5.21 eV, ε₁ is negative for one polarisation and positive for another, and that is the widest of several such stretches. But to count as hyperbolic it has to be larger in size than ε₂ in both, and no such range is 0.05 eV wide. Within that stretch it comes nearest at 4.60 eV, where ε is 1.4 + 9.0i across c and −2.8 + 15i along c.", "The remaining notes are on the crystal's structure and ground state.", "Only some starts reach its moments, and DFT often gives such a metal moments that the real one lacks, so this one's may not be real."]}, "run_times": {"this_property": ["r²SCAN single point with independent-particle optics (10 atoms, 576 k-points, 288-point k-mesh for the optics, 146 bands, k·p interpolation between the k-points, spin-polarised): 1.8 min on 16 vCPUs (Intel Xeon)."]}}